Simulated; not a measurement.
{"film": "amorphous In–W oxide (In:W = 14:1)", "defect": "one added H", "series": "Added H atoms in amorphous In–W oxide (In:W = 14:1), from site to site", "method": "Plane-wave PAW DFT in our DFT code, at the one k-point (¼, ¼, ¼) and at the film's own fixed lattice. r²SCAN found the structures, with the middle of a smooth cutoff at 330 eV in the searches and then at 540 eV. HSE06, DD-PBE0 and HISS are single points at those structures, at 510 eV. DD-PBE0 has 1/ε∞ = 0.24 of exact exchange, by the film's calculated ε∞, and HISS is a double range-separated hybrid. An even number of electrons was relaxed without spin, and then tested for a lower magnetic state in r²SCAN, but in the hybrids' single points only at saddles with a narrow gap, and where W has about a fifth or more of r²SCAN's highest filled level. \"HSE06, relaxed\" is no single point, but has each structure converged again in HSE06. At each charge DFT relaxed starting structures about the site, and for a full shell that stayed there a learned potential proposed more. The lowest form at the site was taken, which needn't be the lowest in the cell. Where hops were searched, it then settled, step by step, into any lower minimum that it reaches with its electrons kept, either over less than 0.2 eV or, if that minimum is no hop away, by a way no higher than its lowest hop. Values are for the settled form unless they say otherwise. No search was made for single electrons on one or two W ions, which r²SCAN may not hold. H was searched throughout one sphere, of radius 3.5 Å about an O, so its forms lie at different places. At +1 it's a hydroxyl. At −1 it was searched as H⁻ on metal, and separately as a hydroxyl beside two electrons that metals trap within 4.2 Å of the H, and a level takes the lower of those in each method unless it says otherwise. That second search mostly began by drawing two metals together as the O between them made way, or by making room for a lone pair on any Sn, Sb or Ge. It had no learned potential, hops or settling, so how fast its form arises is unknown, and charge 0 wasn't started from it. A hop moves an O or H by over 1.5 Å to another site, or changes what an H is bonded to. It keeps any trapped electrons at every minimum and saddle on its way, and in r²SCAN has a barrier back of at least 0.15 eV. Its barrier is r²SCAN's highest saddle over the start, with no zero-point energy or correction for images. Where it has several, those within 0.1 eV of that one were tested too, and some lower ones, as where its prefactor is large. Its rate adds the waiting time over any of them that lengthens the wait by a quarter or more in some method. An untested one may still be the slowest. A rate is along that one way, and counts no time in any minimum but the start. A hop's end may fall further. A single hop may be undone, so these aren't the activation energies of diffusion. Climbing-image nudged elastic bands (NEBs) ran towards the likeliest neighbouring minima. A saddle was sought at each hump, and any that converged was relaxed down both sides, until saddles, or NEBs with no hump, joined the two ends, or a few rounds had run. The lowest hops found are given, with each sort of end in turn. Rates are from harmonic transition-state theory with quantum modes and no thermal expansion, times Skodje and Truhlar's tunnelling factor for a parabolic barrier. A prefactor is one saddle's rate divided by exp(−barrier/kT), so it includes the zero-point energy, which the barrier leaves out. Every method's rate has r²SCAN's prefactor, in which any other mode within 15 cm⁻¹ of zero counts as 15. The modes are the whole cell's, at the lower cutoff. Structures and charges are r²SCAN's. A metal counts as bonded to O and to H within 2.65 and 2.45 Å for In and 2.55 and 2.25 Å for W. A bond to O is broken or made if it passes that by 0.15 Å on both sides. Coordinates are in Å from the O, the vacant site, the H or the middle of two H.", "film's_making": "The film is modelled by 6 cubic and periodic cells of 156 atoms, with no surface and no hydrogen of their own. They're fully oxidised (In at +3, W at +6), so no cation dopes them, and they have no carriers. A learned potential cooled each from a melt, at 30 K/ps from 1,900 to 700 K, at no pressure. Its cations began mixed at random, and cells so small can't show whether they would separate. 1 more of this film's cells was dropped for beginning to crystallise. r²SCAN relaxed the cells to zero pressure, though a cube keeps a shear stress, mostly of 1 to 2 GPa, and aged them: it put a vacancy (neutral, and +2) or a proton at each O, or a hydride beside each metal atom, relaxed, undid that and relaxed again, and kept forms that were over 0.04 eV lower with no O–O or metal–metal bond. A wider search can still find lower ones. A sputtered or ALD film isn't made so, and its structure may differ.", "known_errors": "A random sample of defects was repeated, across some tens of amorphous oxides of In or Sn with various other cations. At the same structures, 55 r²SCAN barriers differed in VASP by 0.04 eV (root mean square; 5% of their mean). Against the RPA at the same structures, 227 barriers differed by 14% of their mean in r²SCAN, 8% in HSE06, 7% in DD-PBE0 and 18% in HISS (root mean squares). On average r²SCAN's were 7% lower, and HISS's 7% higher. The following tests are of the same methods in amorphous In–Ga–Zn oxides, and not in this film. At 34 sites r²SCAN's search was repeated with twice the effort and another seed. Of their 50 lowest barriers, 37 stayed within 0.05 eV. The rest moved by a median of 24%, and three several-fold, mostly as the defect began in another form. At the full cutoff and with opposite finite differences, 12 hops' r²SCAN prefactors moved by 0.08 of a decade (root mean square; 20%), but the harmonic approximation itself wasn't tested. Converged again in cells eight times as large, in r²SCAN at the lower cutoff, 61 barriers moved by 0.10 eV (root mean square; 12% of their mean), and most where the defect rearranges the film widely. Nine more had saddles whose filled level lay over r²SCAN's conduction edge or within 0.3 eV of it, and at least four of those ionised. Even with their electrons kept at the defect, the nine fell by 25% on average (17% in HSE06 at those structures), and two by over 75%. ", "lab_check": "Nothing that this method gives for defects in this film has been checked against measurements. Against six measured amorphous oxides with Sn or Mg, HSE06's gaps were on average 31% too narrow, and HISS's and DD-PBE0's 12 and 15% off (root mean squares). What follows is of the same method in oxides of In, Ga and Zn alone. We found no measurement of single hops in a film, or of H⁻'s, so only H⁺'s long-range diffusion was tested. For H⁺ in crystalline In₂O₃, HSE06's diffusivity at 450 °C was 6 times the measured one, within our bar of 30 times, but its activation energy was 44% (0.21 eV) too high, which misses our bar of 25%. In amorphous InGaZnO₄, HSE06's diffusivity (a geometric mean of eight cells) was off from four measured ones by a factor of 12 (from the logarithms' root mean square), within the bar of 30, being about 12 times too low at 100 °C and 19 times too high at 400. Its activation energy was 54% (0.44 eV) over the slope through those four, which misses the bar of 25%, and the other methods' were 46 to 68% over. The search was widened after the first comparison, in which HSE06 had a factor of 14 and 61%. The four are from one study, by way of a later paper's figure, of films rich in H whose ratio we took to be 1:1:1, and don't lie on one line: deuterium's slope up to 200 °C is 0.89 eV, and H's from 300 °C is 1.29. In crystalline ZnO, where we set no bar as measured slopes disagree, HSE06's diffusivity at 300 °C was about 85 times two measured ones, which traps may lower. Models of films' anneals and transistors' drift that were built on like calculations have missed their tests against measurements.", "cell": {"atoms": "In56 W4 O96", "side_Å": 12.72, "film's_density_g/cm³": 7.04}, "site": "cell 2, site 141, an O that was chosen at random, apart from its cell's others", "charges": [{"charge": "+1", "start": {"hydrogen_is": "a hydroxyl", "hydrogen": [{"nearest_O_Å": 0.97, "next_O_Å": 2.4, "between_those_O_Å": 2.87, "nearest_O's_metals": "In at 2.16 Å (6 O), In at 2.31 Å (5 O), In at 2.36 Å (6 O)", "Bader_charge_e": 0.58}]}, "search": "18 relaxations at neighbouring places, 29 NEBs and 38 saddles", "hops": [{"hop": "the proton moves to another O", "saddles_on_the_way": 2, "H_moves_Å": [2.55], "film's_change": {"furthest_move": "O by 0.39 Å"}, "saddle": {"its_unstable_mode_moves_most": "H", "hydrogen": [{"nearest_O_Å": 1.16, "next_O_Å": 1.32, "between_those_O_Å": 2.43, "nearest_O's_metals": "In at 2.08 Å (5 O), In at 2.24 Å (6 O), In at 2.26 Å (6 O)", "Bader_charge_e": 0.6}], "atoms_within_3.5_Å_of_the_moving_H_xyz": "H 0.00 0.00 0.00; O -0.11 1.06 0.45; O 0.34 -0.91 -0.89; In 0.88 1.18 -1.56; In -0.96 0.39 2.23; O 0.19 -1.48 2.04; O 2.56 0.47 -0.08; In 1.99 -1.70 0.16; O -2.45 -0.92 1.57; O -0.87 1.11 -2.75; In 0.87 2.98 1.16; In -0.23 -3.02 -1.41", "imaginary_wavenumber_cm⁻¹": 804}, "end": {"hydrogen_is": "a hydroxyl", "hydrogen": [{"nearest_O_Å": 0.981, "next_O_Å": 1.74, "between_those_O_Å": 2.54, "nearest_O's_metals": "In at 2.10 Å (5 O), In at 2.17 Å (6 O), In at 2.27 Å (6 O)", "Bader_charge_e": 0.61}]}, "end_over_the_start_eV": {"r²SCAN": 0.49, "HSE06": 0.44, "DD-PBE0": 0.44, "HISS": 0.4, "HSE06, relaxed": 0.43}, "barrier_eV": {"r²SCAN": 0.76, "HSE06": 0.7, "DD-PBE0": 0.71, "HISS": 0.67, "HSE06, relaxed": 0.69}, "barrier's_range_across_methods": {"eV": 0.09, "percent_of_their_mean": 13}, "repeats": [{"method": "Exact exchange with RPA correlation in our DFT code, on r²SCAN's orbitals, with a screening cutoff of 200 eV and at the same k-point and structures. The program warns of so coarse a mesh, but in one InGaZnO₄ cell a 2×2×2 one moved a level and two barriers by under 0.01 eV (about 1% of a barrier).", "barrier_eV": 0.8}], "zero-point_change_eV": -0.1, "other_saddles_that_slow_it": [{"over_r²SCAN's_highest_eV": {"r²SCAN": -0.05, "HSE06": -0.09, "DD-PBE0": -0.09, "HISS": -0.17}, "imaginary_wavenumber_cm⁻¹": 157, "zero-point_change_eV": 0.02, "prefactor_THz": {"100 °C": 2.4, "250 °C": 2.6, "400 °C": 2.6}}], "rates": {"100 °C": {"prefactor_THz": 120.0, "log10_of_the_rate_per_second": {"r²SCAN": 2.7, "HSE06": 4.0, "DD-PBE0": 3.9, "HISS": 4.9, "HSE06, relaxed": 4.2}, "range_in_decades": 2.2, "H's_rate_over_D's": 1.4}, "250 °C": {"prefactor_THz": 46.0, "log10_of_the_rate_per_second": {"r²SCAN": 5.5, "HSE06": 6.4, "DD-PBE0": 6.3, "HISS": 7.0, "HSE06, relaxed": 6.5}, "range_in_decades": 1.6, "H's_rate_over_D's": 1.4}, "400 °C": {"prefactor_THz": 28.0, "log10_of_the_rate_per_second": {"r²SCAN": 7.0, "HSE06": 7.7, "DD-PBE0": 7.6, "HISS": 8.2, "HSE06, relaxed": 7.8}, "range_in_decades": 1.2, "H's_rate_over_D's": 1.4}}, "notes": ["Its rates, and H's over D's (in r²SCAN), count the other saddle given too, while the barrier and the prefactor beside them are those of r²SCAN's highest alone. A height over it is from single points at both saddles, as the search left them, with spin tested only at a narrow gap. Relaxed HSE06 takes HSE06's."]}, {"hop": "the proton moves to another O", "saddles_on_the_way": 3, "H_moves_Å": [3.8], "film's_change": {"furthest_move": "In by 0.33 Å", "bonds_broken": "1 In–O"}, "saddle": {"its_unstable_mode_moves_most": "H", "hydrogen": [{"nearest_O_Å": 1.162, "next_O_Å": 1.28, "between_those_O_Å": 2.41, "nearest_O's_metals": "In at 2.06 Å (6 O), In at 2.20 Å (6 O), In at 2.39 Å (6 O)", "Bader_charge_e": 0.59}], "atoms_within_3.5_Å_of_the_moving_H_xyz": "H 0.00 0.00 0.00; O 1.11 -0.35 0.03; O -1.13 0.48 0.36; In -0.05 -0.02 2.10; In 1.24 0.57 -1.81; In -2.10 -1.47 0.21; O -0.60 -0.15 -2.64; O -0.68 -2.03 1.70; O 0.75 2.07 1.66; O 0.10 2.34 -1.52; In -1.03 2.74 0.27; In 3.04 -1.39 -0.12; O -1.31 -2.96 -1.07; In -2.07 1.31 -2.39; O -3.12 -0.45 -1.35", "imaginary_wavenumber_cm⁻¹": 750}, "end": {"hydrogen_is": "a hydroxyl", "hydrogen": [{"nearest_O_Å": 0.98, "next_O_Å": 1.86, "between_those_O_Å": 2.69, "nearest_O's_metals": "In at 2.08 Å (6 O), In at 2.21 Å (6 O), In at 2.41 Å (6 O)", "Bader_charge_e": 0.59}]}, "end_over_the_start_eV": {"r²SCAN": 0.18, "HSE06": 0.12, "DD-PBE0": 0.13, "HISS": 0.07, "HSE06, relaxed": 0.11}, "barrier_eV": {"r²SCAN": 0.84, "HSE06": 0.79, "DD-PBE0": 0.8, "HISS": 0.79, "HSE06, relaxed": 0.78}, "barrier's_range_across_methods": {"eV": 0.06, "percent_of_their_mean": 7}, "zero-point_change_eV": -0.1, "rates": {"100 °C": {"prefactor_THz": 110.0, "log10_of_the_rate_per_second": {"r²SCAN": 2.7, "HSE06": 3.4, "DD-PBE0": 3.2, "HISS": 3.4, "HSE06, relaxed": 3.5}, "range_in_decades": 0.8, "H's_rate_over_D's": 4.1}, "250 °C": {"prefactor_THz": 37.0, "log10_of_the_rate_per_second": {"r²SCAN": 5.5, "HSE06": 5.9, "DD-PBE0": 5.8, "HISS": 6.0, "HSE06, relaxed": 6.1}, "range_in_decades": 0.6, "H's_rate_over_D's": 2.8}, "400 °C": {"prefactor_THz": 21.0, "log10_of_the_rate_per_second": {"r²SCAN": 7.0, "HSE06": 7.4, "DD-PBE0": 7.3, "HISS": 7.4, "HSE06, relaxed": 7.5}, "range_in_decades": 0.4, "H's_rate_over_D's": 2.3}}}, {"hop": "the proton moves to another O", "saddles_on_the_way": 1, "H_moves_Å": [2.01], "film's_change": {"furthest_move": "O by 0.58 Å", "move_over_0.5_Å": "1 O", "bonds_broken": "2 In–O"}, "saddle": {"its_unstable_mode_moves_most": "H", "hydrogen": [{"nearest_O_Å": 1.228, "next_O_Å": 1.26, "between_those_O_Å": 2.42, "nearest_O's_metals": "In at 2.20 Å (5 O), In at 2.25 Å (6 O), In at 2.25 Å (5 O)", "Bader_charge_e": 0.59}], "atoms_within_3.5_Å_of_the_moving_H_xyz": "H 0.00 0.00 0.00; O -0.86 -0.87 0.13; O 1.09 0.43 -0.45; In 0.81 -1.60 -1.19; O -0.43 -0.66 -2.57; O 1.09 0.00 2.49; In -2.26 -0.38 -1.51; In -0.80 -1.31 2.33; In 2.70 -0.26 0.76; O 1.97 -2.25 0.41; In 1.52 2.55 -0.81; O 0.73 2.84 1.12; O -1.65 0.54 2.62; O -0.16 2.50 -2.11; In -0.08 1.90 2.72", "imaginary_wavenumber_cm⁻¹": 1168}, "end": {"hydrogen_is": "a hydroxyl", "hydrogen": [{"nearest_O_Å": 0.998, "next_O_Å": 1.72, "between_those_O_Å": 2.63, "nearest_O's_metals": "In at 2.19 Å (5 O), In at 2.27 Å (5 O), In at 2.53 Å (6 O)", "Bader_charge_e": 0.6}]}, "end_over_the_start_eV": {"r²SCAN": 0.57, "HSE06": 0.38, "DD-PBE0": 0.4, "HISS": 0.23, "HSE06, relaxed": 0.37}, "barrier_eV": {"r²SCAN": 0.92, "HSE06": 0.85, "DD-PBE0": 0.86, "HISS": 0.82, "HSE06, relaxed": 0.85}, "barrier's_range_across_methods": {"eV": 0.1, "percent_of_their_mean": 12}, "zero-point_change_eV": -0.08, "rates": {"100 °C": {"prefactor_THz": 280.0, "log10_of_the_rate_per_second": {"r²SCAN": 2.0, "HSE06": 3.0, "DD-PBE0": 2.9, "HISS": 3.3, "HSE06, relaxed": 3.0}, "range_in_decades": 1.3, "H's_rate_over_D's": 6.0}, "250 °C": {"prefactor_THz": 76.0, "log10_of_the_rate_per_second": {"r²SCAN": 5.0, "HSE06": 5.7, "DD-PBE0": 5.6, "HISS": 6.0, "HSE06, relaxed": 5.7}, "range_in_decades": 1.0, "H's_rate_over_D's": 3.3}, "400 °C": {"prefactor_THz": 40.0, "log10_of_the_rate_per_second": {"r²SCAN": 6.7, "HSE06": 7.3, "DD-PBE0": 7.2, "HISS": 7.4, "HSE06, relaxed": 7.3}, "range_in_decades": 0.7, "H's_rate_over_D's": 2.6}}}]}, {"charge": "−1", "start": {"hydrogen_is": "H on metal", "hydrogen": [{"nearest_O_Å": 2.613, "its_metals": "In at 1.89 Å (4 O), In at 2.18 Å (5 O)", "Bader_charge_e": -0.45}]}, "search": "22 relaxations at neighbouring places, 12 NEBs and 18 saddles", "ionising": "It can give electrons to the conduction band, as it becomes a hydroxyl. In r²SCAN the lowest such way found has its top 0.95 eV over the start. That is only an upper bound, and has no rate, since the band lies well over its true edge at this k-point. That way is lower than any hop that was found at this charge, so in r²SCAN it would probably ionise first.", "hops": [{"hop": "H moves among the metals", "saddles_on_the_way": 1, "H_moves_Å": [2.65], "film's_change": {"furthest_move": "O by 1.21 Å", "move_over_0.5_Å": "1 O", "bonds_broken": "2 In–O", "bonds_made": "2 In–O"}, "saddle": {"its_unstable_mode_moves_most": "H", "hydrogen": [{"nearest_O_Å": 2.464, "its_metals": "In at 2.15 Å (5 O), In at 2.23 Å (5 O), In at 2.40 Å (5 O)", "Bader_charge_e": -0.49}], "atoms_within_3.5_Å_of_the_moving_H_xyz": "H 0.00 0.00 0.00; In -1.17 -0.14 -1.81; In 0.28 -0.88 2.03; In 1.53 -1.35 -1.26; O -0.50 -2.19 -1.01; O 2.44 0.65 -1.11; O -0.56 0.95 2.53; O 0.63 -0.30 -2.91; O 2.14 0.38 2.08; O -2.96 -0.23 -0.78; O -1.64 -1.90 2.20; In 1.04 2.30 2.35", "imaginary_wavenumber_cm⁻¹": 271}, "end": {"hydrogen_is": "H on metal", "hydrogen": [{"nearest_O_Å": 2.405, "its_metals": "In at 1.87 Å (5 O), In at 1.94 Å (5 O)", "Bader_charge_e": -0.44}]}, "end_over_the_start_eV": {"r²SCAN": 0.89, "HSE06": 0.89, "DD-PBE0": 0.9, "HISS": 0.91, "HSE06, relaxed": 0.91}, "barrier_eV": {"r²SCAN": 1.06, "HSE06": 1.12, "DD-PBE0": 1.11, "HISS": 1.21, "HSE06, relaxed": 1.08}, "barrier's_range_across_methods": {"eV": 0.15, "percent_of_their_mean": 14}, "repeats": [{"method": "Exact exchange with RPA correlation in our DFT code, on r²SCAN's orbitals, with a screening cutoff of 200 eV and at the same k-point and structures. The program warns of so coarse a mesh, but in one InGaZnO₄ cell a 2×2×2 one moved a level and two barriers by under 0.01 eV (about 1% of a barrier).", "barrier_eV": 1.11}], "zero-point_change_eV": -0.06, "rates": {"100 °C": {"prefactor_THz": 71.0, "log10_of_the_rate_per_second": {"r²SCAN": -0.5, "HSE06": -1.2, "DD-PBE0": -1.2, "HISS": -2.5, "HSE06, relaxed": -0.7}, "range_in_decades": 2.1, "H's_rate_over_D's": 1.6}, "250 °C": {"prefactor_THz": 51.0, "log10_of_the_rate_per_second": {"r²SCAN": 3.5, "HSE06": 3.0, "DD-PBE0": 3.0, "HISS": 2.0, "HSE06, relaxed": 3.3}, "range_in_decades": 1.5, "H's_rate_over_D's": 1.4}, "400 °C": {"prefactor_THz": 44.0, "log10_of_the_rate_per_second": {"r²SCAN": 5.7, "HSE06": 5.3, "DD-PBE0": 5.3, "HISS": 4.6, "HSE06, relaxed": 5.6}, "range_in_decades": 1.1, "H's_rate_over_D's": 1.3}}}, {"hop": "H moves among the metals", "saddles_on_the_way": 1, "H_moves_Å": [3.25], "film's_change": {"furthest_move": "O by 0.96 Å", "move_over_0.5_Å": "1 O", "bonds_broken": "2 In–O", "bonds_made": "2 In–O"}, "saddle": {"its_unstable_mode_moves_most": "H", "hydrogen": [{"nearest_O_Å": 2.314, "its_metals": "In at 1.76 Å (4 O), In at 2.35 Å (4 O)", "Bader_charge_e": -0.38}], "atoms_within_3.5_Å_of_the_moving_H_xyz": "H 0.00 0.00 0.00; In 1.22 -0.08 -1.27; O 0.70 2.20 0.16; In -1.28 1.86 0.66; O -2.36 0.20 0.04; O 0.06 -2.36 -0.16; In -1.66 -1.75 0.76; O 1.89 -0.91 1.62; O -0.37 -0.98 -2.62; In 2.17 1.29 1.44; In -2.19 0.32 -2.46; O 3.28 0.76 -0.35; O 2.51 -1.71 -1.56; O 1.75 1.59 -2.50", "imaginary_wavenumber_cm⁻¹": 52}, "end": {"hydrogen_is": "H on metal", "hydrogen": [{"nearest_O_Å": 2.378, "its_metals": "In at 1.78 Å (5 O), In at 1.94 Å (4 O)", "Bader_charge_e": -0.46}]}, "end_over_the_start_eV": {"r²SCAN": 0.62, "HSE06": 0.51, "DD-PBE0": 0.52, "HISS": 0.43, "HSE06, relaxed": 0.47}, "barrier_eV": {"r²SCAN": 1.63, "HSE06": 1.52, "DD-PBE0": 1.53, "HISS": 1.53, "HSE06, relaxed": 1.5}, "barrier's_range_across_methods": {"eV": 0.13, "percent_of_their_mean": 8}, "zero-point_change_eV": 0.02, "rates": {"100 °C": {"prefactor_THz": 9.2, "log10_of_the_rate_per_second": {"r²SCAN": -9.0, "HSE06": -7.6, "DD-PBE0": -7.7, "HISS": -7.7, "HSE06, relaxed": -7.3}, "range_in_decades": 1.7, "H's_rate_over_D's": 0.9}, "250 °C": {"prefactor_THz": 12.0, "log10_of_the_rate_per_second": {"r²SCAN": -2.6, "HSE06": -1.6, "DD-PBE0": -1.7, "HISS": -1.7, "HSE06, relaxed": -1.4}, "range_in_decades": 1.2, "H's_rate_over_D's": 0.9}, "400 °C": {"prefactor_THz": 13.0, "log10_of_the_rate_per_second": {"r²SCAN": 1.0, "HSE06": 1.7, "DD-PBE0": 1.7, "HISS": 1.7, "HSE06, relaxed": 1.9}, "range_in_decades": 1.0, "H's_rate_over_D's": 0.9}}}]}], "note_on_the_runs": "A run of rough relaxations has up to four, with the time of all and the steps of the longest.", "run_times": ["rough r²SCAN relaxations of a search, in our DFT code, 11 runs (157 atoms): 143 to 2,327 s each on 4 vCPUs (AMD EPYC, Intel Xeon).", "rough r²SCAN bands, with their saddles and descents, in our DFT code, 41 runs (157 atoms): 391 to 6,094 s each on 4 vCPUs (AMD EPYC, Intel Xeon).", "r²SCAN saddle search and single point, in our DFT code, 6 runs (157 atoms): 242 to 654 s each on 8 vCPUs (AMD EPYC, Intel Xeon).", "single points in HSE06, DD-PBE0, HISS, with the search for lower states, in our DFT code, 10 runs (157 atoms): 42 to 53 s each on one H100.", "HSE06 saddle search and single point, in our DFT code, 5 runs (157 atoms): 33 to 46 s each on one H100.", "r²SCAN relaxation and single point, in our DFT code, 5 runs (157 atoms): 352 to 929 s each on 8 vCPUs (Intel Xeon).", "HSE06 relaxation and single point, in our DFT code, 5 runs (157 atoms): 23 to 30 s each on one H100.", "the whole cell's rough r²SCAN force constants, by finite differences, in our DFT code, 8 runs (157 atoms): 162 to 231 s each on one H100.", "single point with r²SCAN, then the RPA, in our DFT code, 4 runs (157 atoms): 86 to 92 s each on one H100.", "single points in r²SCAN, HSE06, DD-PBE0, HISS, with the search for lower states, in our DFT code, 2 runs (157 atoms): 48 to 65 s each on one H100."]}